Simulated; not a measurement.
{"formula": "PdCu", "space_group": "Pm-3m", "property": "surface energy and work function", "of": {"face": "(1 1 1)", "termination": "half a plane of Pd, with Cu at 0.86 Å beneath it as cut"}, "method": {"name": "r²SCAN on a slab", "program": "dft", "known_error": "In our r²SCAN tests, work functions were 0.2 eV too low on average and up to 0.7 (37 faces of 16 crystals), and five elements' mean surface energies within 21% of measurement; compounds' are untested."}, "notes": ["The surface stress is rough: in our test on one face of a metal, it went from 0.8 to 1.9 N/m with the mesh and the thickness.", "The cut leaves half of one plane on each side, and a face that ends in a whole plane can have very different values.", "The cut breaks 39.0 Pd–Cu (2.58 Å), 19.5 Cu–Cu (2.98 Å) and 19.5 Pd–Pd (2.98 Å) bonds per nm², for the two new faces together.", "The slab is bare and stoichiometric. A learned potential (PET-OMat) chose its cut and starting positions, from which r²SCAN relaxed it. A reconstruction may have been missed, and no other thickness was tried."], "caution": "The crystal's structure or ground state is in some doubt; see the notes after the results.", "values": {"surface_energy_J_per_m2": 1.9, "work_function_eV": 4.66, "tensile_surface_stress_averaged_over_directions_N_per_m": 1.3, "outer_atoms_move_out_from_slab_middle_A": {"Pd": -0.19}}, "structure": {"cell": {"a": 2.98}, "sites": [["Pd", "1a", 0, 0, 0], ["Cu", "1b", 0.5, 0.5, 0.5]], "relaxed_in": "r²SCAN", "starting_structure": "a measured one from the Crystallography Open Database", "slab": {"atoms": 36, "thickness_A": 15.5, "surface_cell": {"a": 4.21, "b": 7.3, "gamma": 90.0}}}, "ground_state": {"method": "r²SCAN", "program": "dft", "energy_above_hull_meV_per_atom": 0, "magnetic_order": "none"}, "notes_on_the_results": {"notes": ["Another cut of this face gives 1.91 J/m², as the mean of its two sides.", "The remaining notes are on the crystal's structure and ground state.", "Learned potentials relaxed some other structures of this formula and put them higher, and DFT didn't calculate them, so one may still be lower."]}, "run_times": {"this_property": ["The learned potential PET-OMat, first guess at the structure, which DFT may not use (2 atoms): 7 s on 4 vCPUs (AMD EPYC).", "The learned potential PET-OMat, screening and relaxations of candidate slabs, 3 runs (at most 112 atoms): from 19 s (1 face) to 47 s (7 faces) on 16 vCPUs (AMD EPYC), summing to 90 s.", "r²SCAN relaxation in a fixed cell, 4 runs (cell with vacuum): from 35 s (10 atoms, 169 k-points, 3 steps) to 4.1 min (36 atoms, 45 k-points, 4 steps) on 16 vCPUs, summing to 6.6 min.", "r²SCAN single point, 3 runs (cell with vacuum): from 30 s (18 atoms, 169 k-points) to 3.8 min (36 atoms, 104 k-points) on 16 vCPUs, summing to 5.0 min.", "r²SCAN single point, 5 runs: from 7 s (2 atoms, 7,942 k-points) to 2.4 min (4 atoms, 3,952 k-points) on 4 vCPUs, summing to 4.2 min.", "Together these used 3.8 vCPU-hours.", "These runs were for 4 cuts of its faces together."]}}